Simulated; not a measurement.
{"film": "Ru", "face": "Ru(0001)", "precursor": "Ru(CH2CHCHCH2)(CO)3", "co_reactants": ["(CH3)2NNH2"], "about": "A calculated cycle of thermal atomic layer deposition (ALD), in growth on one face of the film itself, so it says nothing of nucleation on another material. Its values are calculated, and use a measurement only where they say so. The precursor and the process may never have been tried, and volatility wasn't calculated. * marks an adsorbed species, (g) a gas and (s) a solid. Formulas show which atoms are joined, and no multiple bonds.", "caveat": "In rev-vdW-DF2's tests of this slab with Cl, CO and an adatom, a finer k-mesh than the energies' moved an energy of adsorption by up to 0.01 eV (0.5%), a wider cell (where the site was the same) by 0.01 eV (0.6%), and more held layers by 0.07 eV (3.3%), where the percentages are of those energies' mean size.", "series": ["Thermal ALD on Ru(0001) with (CH3)2NNH2, in which the metal's precursor changes", "Thermal ALD on Ru(0001) from Ru(CH2CHCHCH2)(CO)3, in which the co-reactant changes", "Thermal ALD from Ru(CH2CHCHCH2)(CO)3 and (CH3)2NNH2, in which the film or its face changes"], "conditions": "Ru(CH2CHCHCH2)(CO)3 at 10 Pa for 2 s, then (CH3)2NNH2 at 100 Pa for 10 s, each followed by 5 s in vacuum.", "method": {"slab": "The slab was cut from the crystal at rev-vdW-DF2's lattice (a = 2.711, c = 4.276 Å), and is 6.4 Å thick, with its lowest 50% of atoms held.", "dft": "Plane-wave PAW DFT in our DFT code. Each adsorbed fragment and each step was calculated alone on a slab about 11 to 14 Å wide. Learned potentials proposed poses and paths, and rev-vdW-DF2 gave the structures and the adsorbates' harmonic vibrations. r²SCAN+rVV10, optB88-vdW and RPBE are single points on those. optB88-vdW is close kin to rev-vdW-DF2, so their agreement shows little. RPBE has no dispersion, and can leave a molecule unbound on those structures, which acts as a false barrier to its landing, so its kinetics means little for bulky precursors.", "network": "The steps were listed by rule: the loss of each ligand, the scissions of small fragments, chosen transfers of H and of ligands, and the ways to volatile products. A step outside that list may be faster. A metal complex or silane that any of our cycles doses is taken only in the pose in which it lands, even where a step makes it on the face. Some have a form that is lower by 0.2 to about 2 eV, so such a step can be far too slow. A larger ligand breaks down only by the one or two routes that a rough search with the learned potential PET-MAD found easiest, and takes H in one order. That choice matters: for one Ru precursor, adding other cycles' carbon fragments cut the growth 7 to 600 times, and the precursor's own deposition thousands of times.", "rates": "Harmonic transition-state theory, on the adsorbates' own modes less a saddle's lowest, with those under 50 cm⁻¹ raised to that, and ideal gases with their full entropy. There's no tunnelling, and equivalent paths count once. Diffusion and a molecule's landing in its adsorbed state are assumed to have no barrier. An atom joins or leaves a solid, with no barrier, as a bare adatom. On a flat face a lone one usually lies well above the solid, so the last ligand may leave more easily at a real step or island. A metal atom can also do so with one of the face's O, as at a kink, and in a further run with one halogen. Either can give etching, which may or may not be real. Where DFT's layers of a compound film's own elements, or of Al or Zn, gather into islands, atoms also pass straight between those and the solids, which can speed etching as well as growth, though a step's values are a lone adatom's. Other atoms first have to leave theirs.", "simulation": "Our own mean-field rate equations, with 15 sites a nm² and nothing fitted to measurements, ran from the clean face for up to 100 cycles. Residues can go on building up for thousands, so even a growth that isn't marked as still changing may later fall, or stop. By-products never return, one with a metal, Si or B but no C or H leaves no faster than its vapour pressure in that functional allows (where it isn't also a reactant, and the calculated solids and 100 Pa of O2 can make it up; RPBE's is often many powers of ten above the others', and can give false etching), and the face keeps its structure. In a cycle, residues stay on top and block the face, and a solid that their chemical potentials favour is only noted. The precursor was also run by itself, on the steps that all its cycles on this face share, and once more with its metal's carbides, nitrides, oxides and phosphides free to grow and one atomic layer of the film within reach. Any carbon of its own can also become graphite, with no barrier, in a third such run, and in no other. In those three its own O, and its N except on a nitride, are crowded as its other fragments are. No other solid has a surface of its own, so the model can miss the growth of an oxide that ends a real window. The cycles ended sooner only where they repeated exactly, or were very slow to integrate. Any others are marked as still changing if their deposit varied by over 5% plus 0.005 atoms a nm² in the last 30, unless they swing. A swing's mean can depend on the time steps. Bare foreign adatoms that are under 1e-20 a site name no solid, unless the face also holds islands of them, or bare carbon chains.", "crowding": "A fragment's binding weakens as in DFT's layers of it, or of one with the same two or more atoms other than H, and steeply beyond the densest, which a small cell can make too sharp for a large ligand. Any other, and NH3, is raised by the layer's spreading pressure times its van der Waals footprint, and if it's volatile by at most its binding. Any attraction in DFT's layers is left out, unless single atoms gather into islands. A gas with a calculated vapour pressure counts as volatile above 1e-4 Pa, a sharp switch that can itself start or stop the growth. Only this cycle's own layers lend their curves, so another cycle on this face may crowd the same fragment differently. A molecule that may lie on top of the layer takes almost no room, so one that evaporates slowly can pile up past a layer. A metal complex's saddle is raised as its reactants are, and any other by the mean of its two sides. There are no hydrogen bonds between unlike species, so NH3 and H2O are hindered too much. In 5678 of our rev-vdW-DF2 calculations of a fragment or a saddle in a layer of another, made after this rule was chosen, the mean rise was 0.52 eV, and 0.80 eV by this rule, whose mean error was 0.50 eV (77% of the rises' mean size). 40% of those layers were of O, CO, Cl or F, and 75% on pure metals. A full layer can jam, since a step's products need their whole size in it, which can give a false lack of growth. Growth can be very sensitive to those sizes: making one residue 7% smaller cut one cycle's a hundredfold, and giving fragments that differ only in H their own sizes, in place of one, moved some onsets by over 200 K, in several functionals alike. The model also assumes that H crowds only H, that bare metal atoms crowd only each other, that a co-reactant's own O, N, halogen, Si, B, Al or Zn species crowd only each other (but for O beside a halide or oxide precursor), and that all the rest crowd each other. In DFT's layers those groups do crowd each other. The assumption stands in for a real layer's defects and for reactions on top of it, so the groups' amounts can add up to more than a real face holds. One further run has a single group. Where a layer was calculated in two cells, and its lone fragment binds more strongly in the wider one than in the narrower, that gain is left out, as is any smaller repulsion."}, "checks_against_measurements": ["This model missed our pass mark against published processes (70% of each outcome right, and temperatures within 50 K, better than guessing their median and 75% in order). So did an earlier version, whose cases guided its changes. It ran at its own doses, on flat faces, and is fitted to no case, but wasn't built blind to any. Growth counted, self-limited or not, at any temperature that the paper tried, unless one foreign solid stayed favoured. The figures are rev-vdW-DF2's. Its new cases are too few for a pass. Of 6 processes that grew the metal, it grew it in 3, but all of those are just old cases with one more dose. In 6 that grew an oxide or a nitride, it grew no metal, but nothing else either. For 7 precursors, its temperatures of decomposition were a mean 219 K from the published ones (42% of the absolute temperature; +162 K with its sign), or 120 K (23%; +40 K) if their carbon can become graphite, against 85 K for guessing their median. Many of the published ones are only upper bounds, and one is disputed. On the old cases, which are no test of the changes, it grew the metal in 19 of the 24 that did (RPBE in 4, and rev-vdW-DF2 in 2 if every adsorbate crowds every other), and wrongly in 3 of the 11 that didn't. It was off by 78 K (16%; +58 K) in 18 lowest reported temperatures of growth, against 47 K for guessing, and by 267 K (50%; +255 K) in 8 of decomposition, or 126 K (24%; +37 K) with graphite, against 86 K. Temperatures outside 50 to 650 °C count as those ends, and without graphite 9 of the 15 precursors didn't decompose below 650 °C. Most of the processes that grew the metal burn the ligands of Ru, Rh or Ir, and none confirms the model's growth from a chloride, or of a silicide or an aluminide.", "Against the tabulated enthalpies of 26 whole reactions of 12 precursors (halides, carbonyls and RuO₄), for each molecule of precursor, the mean absolute error was 1.57 eV (47% of the mean size) in rev-vdW-DF2, 1.59 (47%) in r²SCAN+rVV10, 1.94 (57%) in optB88-vdW and 1.76 (52%) in RPBE. Every one was too far uphill in every method, so the methods' spread doesn't show this error. VASP repeated three of them in all but RPBE, and was a further 0.05 to 0.36 eV uphill (2% to 13% of the error). In rev-vdW-DF2, 93 differences between them of over 0.3 eV (5.1 on average) were 15% off, and 95% had the right sign. So rev-vdW-DF2 missed our pass mark (0.5 eV and 15%). For 3 that burn two precursors' ligands, the mean absolute error was 5.53 eV (8.9% of the mean size) in rev-vdW-DF2, 4.46 (7.1%) in r²SCAN+rVV10, 5.67 (9.1%) in optB88-vdW and 4.88 (7.8%) in RPBE. So rev-vdW-DF2 missed our pass mark (the same).", "Against 15 barriers of small molecules on Ru, Rh, Ir and NiAl, derived from measurements (three are those of functionals that match molecular beams, one of them RPBE), the mean absolute error was 0.41 eV (46% of the mean size) in rev-vdW-DF2, 0.50 (55%) in r²SCAN+rVV10, 0.35 (39%) in optB88-vdW and 0.16 (18%) in RPBE. On average rev-vdW-DF2 put the 7 from the gas 0.56 eV (77%) too low, the 5 splittings on the surface 0.29 eV (31%) too low and the 3 recombinations 0.28 eV (22%) too high. In rev-vdW-DF2, 29 differences between them of over 0.2 eV (0.87 on average) were 58% off, and 86% had the right sign. So rev-vdW-DF2 missed our pass mark (0.2 eV and 25%, with differences under 50% off and 85% right in sign). RPBE met it. Trends between faces are barely tested. No measured case had a halogen, a precursor or a large ligand, or was on Mo or a silicide.", "Against 9 binding energies of H, O and small molecules on Ru, Rh and Ir, derived from measurements, the mean absolute error was 0.33 eV (29% of the mean size) in rev-vdW-DF2, 0.49 (43%) in r²SCAN+rVV10, 0.33 (29%) in optB88-vdW and 0.29 (25%) in RPBE. In rev-vdW-DF2, all of them were too strong. RPBE's error is mostly that of NH₃ and two alkanes, which it binds too weakly or not at all. In rev-vdW-DF2, 7 differences between them of over 0.2 eV (0.61 on average) were 25% off, and 100% had the right sign. So rev-vdW-DF2 missed our pass mark (0.2 eV and 25%, with differences under 50% off and 85% right in sign). Trends between faces are barely tested. No measured case had a halogen, a precursor or a large ligand, or was on Mo or a compound."], "this_network": {"fragments": 91, "steps": {"with a saddle": 143, "with no saddle on their lowest proposed path": 2, "with an estimated top": 1}, "layers": 17}, "how_steps_are_given": "Each functional's list is the reaction energy and the barrier (electronic, in eV), and log10 of the rate constant per second at 200, 300 and 400 °C. All are for the bare face, and count from reactants that lie apart, so crowding changes them. A rate is the constant times each reactant's coverage, and a landing's is for one site at its dose's pressure. The bonds and the prefactor are rev-vdW-DF2's, and the prefactor goes with the electronic barrier at 300 °C. The lists of fastest steps rank only scissions, chosen transfers and desorption, and not additions or most other reverse steps, which may be faster.", "cycle": {"simulation": "rev-vdW-DF2's at 400 °C", "outcome": "self-limited growth, with solid C favoured", "its last cycle's balance for each Ru atom, to two figures, without traces but with side reactions, which an endless supply of gas can make huge": "Ru(CH2CHCHCH2)(CO)3(g) + 660 (CH3)2NNH2(g) → Ru(s) + 4.3 CH3NCH2(g) + 1300 HCN(g) + 3 CO(g) + 2000 H2(g) + 0.16 N2(g)", "route": "One closed route along that cycle's net flows, for one unit of Ru. Others run beside it, so its net reaction needn't be the balance.", "net": {"reaction": "Ru(CH2CHCHCH2)(CO)3(g) + 4 (CH3)2NNH2(g) → Ru(s) + 4 CH3NCH2(g) + 4 HCN(g) + 3 CO(g) + 7 H2(g)", "electronic energy, and free energy at 200, 300 and 400 °C with each gas at 1 bar, in eV": {"rev-vdW-DF2": [9.7, -1.37, -3.23, -5.1], "r²SCAN+rVV10": [10.98, -0.09, -1.95, -3.83], "optB88-vdW": [9.05, -2.02, -3.88, -5.76], "RPBE": [7.8, -3.27, -5.13, -7.01]}, "agreement": "The functionals agree on the sign at 300 °C, where they differ by up to 3.18 eV, or 90% of its mean size.", "by_other_methods": {"about": "Enthalpy at 298 K, partly from measurement. The gases and the solid's free atoms are in each method, in Gaussians, with rev-vdW-DF2's vibrations. The atoms condense by their elements' measured enthalpies of sublimation (CRC Handbook, 2000), and a compound forms from its elements in rev-vdW-DF2. It has no spin–orbit coupling, whose lowering of a heavy atom would put deposition further downhill. No rate or simulation uses it. Against the tabulated enthalpies of 12 reductions of gaseous halides and oxides by H₂, the mean absolute error was 0.46 eV (20% of the mean size) in ωB97M-V, 0.55 (23%) in ωB97M(2) and 0.35 (15%) in CCSD(T). So ωB97M-V missed our pass mark (0.5 eV and 15%). On the 26 reactions by which the slabs' methods were checked, the mean absolute error was 0.72 eV (21% of the mean size) in ωB97M-V, 0.85 (25%) in ωB97M(2) and 0.32 (9.4%) in CCSD(T). On the 3 that burn ligands, the mean absolute error was 1.68 eV (2.7% of the mean size) in ωB97M-V, 1.68 (2.7%) in ωB97M(2) and 0.32 (2.1%) in CCSD(T) (on the 1 that gave a value). No scored case had Rh or Ir.", "enthalpy_at_25_°C_eV": {"CCSD(T)": 5.96, "ωB97M-V": 6.32, "ωB97M(2)": 6.84}}}, "doses": [{"dose": "Ru(CH2CHCHCH2)(CO)3", "sum": "Ru(CH2CHCHCH2)(CO)3(g) + N* → Ru(s) + HCN(g) + CCHC* + 3 CO(g) + 2 H2(g)", "steps": [{"step": "Ru(CH2CHCHCH2)(CO)3(g) → Ru(CH2CHCHCH2)(CO)3*", "rev-vdW-DF2": [-4.23, 0.0, 3.7, 3.7, 3.6], "r²SCAN+rVV10": [-4.88, 0.0, 3.7, 3.7, 3.6], "optB88-vdW": [-4.0, 0.0, 3.7, 3.7, 3.6], "RPBE": [-1.61, 0.0, 3.7, 3.7, 3.6]}, {"step": "Ru(CH2CHCHCH2)(CO)3* → Ru(CH2CHCHCH)(CO)3* + H*", "rev-vdW-DF2": [-0.32, 0.29, 11.2, 11.6, 11.8], "r²SCAN+rVV10": [-0.36, 0.3, 11.1, 11.5, 11.8], "optB88-vdW": [-0.26, 0.34, 10.7, 11.1, 11.4], "RPBE": [-0.28, 0.33, 10.8, 11.3, 11.6], "bonds_at_the_saddle": "C–H 1.58 Å", "log10_prefactor": 14.1}, {"step": "Ru(CH2CHCHCH)(CO)3* → Ru(CO)3* + CH2CHCHCH*", "rev-vdW-DF2": [-0.12, 0.56, 7.6, 8.8, 9.6], "r²SCAN+rVV10": [-0.13, 0.67, 6.5, 7.8, 8.7], "optB88-vdW": [-0.06, 0.49, 8.3, 9.4, 10.1], "RPBE": [-0.17, 0.18, 11.7, 12.1, 12.4], "bonds_at_the_saddle": "Ru–C 2.83 Å", "log10_prefactor": 13.7}, {"step": "Ru(CO)3* → Ru(CO)2* + CO*", "note": "Its top isn't a converged saddle, but is held where a learned potential's was.", "rev-vdW-DF2": [-0.11, 0.21, 11.0, 11.3, 11.6], "r²SCAN+rVV10": [-0.18, 0.24, 10.7, 11.1, 11.4], "optB88-vdW": [-0.08, 0.23, 10.8, 11.2, 11.5], "RPBE": [-0.05, 0.26, 10.4, 10.9, 11.2], "log10_prefactor": 13.2}, {"step": "CH2CHCHCH* → CHCHCHCH* + H*", "rev-vdW-DF2": [-0.45, 0.32, 10.6, 10.9, 11.2], "r²SCAN+rVV10": [-0.52, 0.28, 11.0, 11.2, 11.4], "optB88-vdW": [-0.28, 0.48, 8.9, 9.5, 10.0], "RPBE": [-0.29, 0.47, 9.0, 9.6, 10.0], "bonds_at_the_saddle": "C–H 1.46 Å", "log10_prefactor": 13.7}, {"step": "Ru(CO)2* → Ru(CO)* + CO*", "rev-vdW-DF2": [0.18, 0.41, 9.1, 9.9, 10.5], "r²SCAN+rVV10": [0.25, 0.51, 8.0, 9.0, 9.7], "optB88-vdW": [0.07, 0.33, 10.0, 10.6, 11.1], "RPBE": [-0.23, 0.13, 12.1, 12.4, 12.6], "bonds_at_the_saddle": "Ru–O 3.27 Å", "log10_prefactor": 13.5}, {"step": "CHCHCHCH* → CHCHCHC* + H*", "rev-vdW-DF2": [-0.36, 0.24, 11.6, 11.9, 12.1], "r²SCAN+rVV10": [-0.41, 0.23, 11.7, 12.0, 12.2], "optB88-vdW": [-0.34, 0.26, 11.3, 11.7, 11.9], "RPBE": [-0.34, 0.25, 11.4, 11.8, 12.0], "bonds_at_the_saddle": "C–H 1.58 Å", "log10_prefactor": 14.0}, {"step": "CHCHCHC* → CHCHC* + CH*", "rev-vdW-DF2": [-0.01, 0.83, 4.5, 6.0, 7.0], "r²SCAN+rVV10": [-0.1, 0.87, 4.0, 5.6, 6.7], "optB88-vdW": [-0.03, 0.85, 4.3, 5.8, 6.9], "RPBE": [0.0, 0.84, 4.3, 5.9, 7.0], "bonds_at_the_saddle": "C–C 1.91 Å", "log10_prefactor": 13.3}, {"step": "CHCHC* → CCHC* + H*", "rev-vdW-DF2": [0.09, 0.65, 7.6, 8.6, 9.3], "r²SCAN+rVV10": [0.06, 0.66, 7.5, 8.5, 9.2], "optB88-vdW": [0.17, 0.73, 6.7, 7.9, 8.7], "RPBE": [0.14, 0.7, 7.0, 8.1, 8.9], "bonds_at_the_saddle": "C–H 1.67 Å", "log10_prefactor": 14.3}, {"step": "Ru(CO)* → Ru* + CO*", "rev-vdW-DF2": [-0.19, 0.27, 10.0, 10.5, 10.9], "r²SCAN+rVV10": [-0.21, 0.27, 9.9, 10.5, 10.8], "optB88-vdW": [-0.22, 0.26, 10.1, 10.5, 10.9], "RPBE": [-0.22, 0.31, 9.6, 10.2, 10.6], "bonds_at_the_saddle": "Ru–C 2.84 Å", "log10_prefactor": 12.9}, {"step": "CO* → CO(g)", "times": "3", "rev-vdW-DF2": [2.03, 2.03, -5.3, -1.7, 0.8], "r²SCAN+rVV10": [2.22, 2.22, -7.3, -3.4, -0.6], "optB88-vdW": [1.99, 1.99, -4.8, -1.3, 1.1], "RPBE": [1.65, 1.65, -1.2, 1.7, 3.7], "log10_prefactor": 16.2}, {"step": "CH* + N* → HCN*", "rev-vdW-DF2": [1.1, 1.74, -5.2, -1.9, 0.4], "r²SCAN+rVV10": [1.22, 1.9, -6.9, -3.3, -0.8], "optB88-vdW": [1.12, 1.76, -5.4, -2.1, 0.2], "RPBE": [1.07, 1.7, -4.8, -1.6, 0.6], "bonds_at_the_saddle": "C–N 1.88 Å", "log10_prefactor": 13.4}, {"step": "HCN* → HCN(g)", "rev-vdW-DF2": [2.05, 2.05, -4.6, -0.9, 1.7], "r²SCAN+rVV10": [2.3, 2.3, -7.3, -3.1, -0.2], "optB88-vdW": [1.86, 1.86, -2.7, 0.7, 3.1], "RPBE": [1.21, 1.21, 4.3, 6.4, 8.0], "log10_prefactor": 17.1}, {"step": "2 H* → H2*, with no saddle by assumption", "times": "2", "note": "Many starts of H2* fell apart as they relaxed on the learned potential PET-MAD, so the simulation lets it split and rejoin with no saddle, beside any path that has one. DFT didn't test that.", "reaction_energy_eV": {"rev-vdW-DF2": 0.71, "r²SCAN+rVV10": 0.77, "optB88-vdW": 0.67, "RPBE": 0.66}}, {"step": "H2* → H2(g)", "times": "2", "rev-vdW-DF2": [0.52, 0.52, 9.1, 9.9, 10.5], "r²SCAN+rVV10": [0.69, 0.69, 7.3, 8.5, 9.3], "optB88-vdW": [0.44, 0.44, 9.9, 10.6, 11.1], "RPBE": [0.28, 0.28, 11.6, 12.0, 12.3], "log10_prefactor": 14.5}, {"step": "Ru* → Ru(s)", "reaction_energy_eV": {"rev-vdW-DF2": -1.34, "r²SCAN+rVV10": -1.37, "optB88-vdW": -1.26, "RPBE": -1.24}}]}, {"dose": "(CH3)2NNH2", "sum": "4 (CH3)2NNH2(g) + CCHC* → 4 CH3NCH2(g) + 3 HCN(g) + 5 H2(g) + N*", "steps": [{"step": "(CH3)2NNH2(g) → (CH3)2NNH2*", "times": "4", "rev-vdW-DF2": [-1.81, 0.0, 5.0, 5.0, 4.9], "r²SCAN+rVV10": [-2.06, 0.0, 5.0, 5.0, 4.9], "optB88-vdW": [-1.81, 0.0, 5.0, 5.0, 4.9], "RPBE": [-0.49, 0.0, 4.5, 3.9, 3.4]}, {"step": "(CH3)2NNH2* → N(CH3)2* + NH2*", "times": "4", "rev-vdW-DF2": [-1.45, 0.34, 10.3, 10.8, 11.2], "r²SCAN+rVV10": [-1.55, 0.44, 9.3, 10.0, 10.4], "optB88-vdW": [-1.44, 0.3, 10.7, 11.2, 11.5], "RPBE": [-1.33, 0.34, 10.3, 10.8, 11.2], "bonds_at_the_saddle": "N–N 1.93 Å", "log10_prefactor": 13.8}, {"step": "N(CH3)2* → CH3NCH2* + H*", "times": "4", "rev-vdW-DF2": [-0.37, 0.41, 9.7, 10.3, 10.7], "r²SCAN+rVV10": [-0.37, 0.44, 9.4, 10.0, 10.5], "optB88-vdW": [-0.3, 0.49, 8.9, 9.6, 10.1], "RPBE": [-0.29, 0.46, 9.1, 9.8, 10.3], "bonds_at_the_saddle": "C–H 1.50 Å", "log10_prefactor": 13.9}, {"step": "CH3NCH2* → CH3NCH2(g)", "times": "4", "rev-vdW-DF2": [1.98, 1.98, -2.6, 0.9, 3.4], "r²SCAN+rVV10": [2.19, 2.19, -4.9, -0.9, 1.8], "optB88-vdW": [1.92, 1.92, -2.0, 1.4, 3.8], "RPBE": [0.87, 0.87, 9.2, 10.7, 11.7], "log10_prefactor": 18.3}, {"step": "CCHC* → CHC* + C*", "rev-vdW-DF2": [-0.33, 0.91, 4.3, 5.9, 7.1], "r²SCAN+rVV10": [-0.47, 0.86, 4.7, 6.3, 7.4], "optB88-vdW": [-0.3, 0.95, 3.9, 5.6, 6.8], "RPBE": [-0.27, 0.96, 3.7, 5.5, 6.7], "bonds_at_the_saddle": "C–C 1.90 Å", "log10_prefactor": 13.9}, {"step": "CHC* → CH* + C*", "rev-vdW-DF2": [-0.3, 1.04, 2.1, 3.9, 5.3], "r²SCAN+rVV10": [-0.41, 1.07, 1.8, 3.7, 5.1], "optB88-vdW": [-0.32, 1.03, 2.2, 4.0, 5.4], "RPBE": [-0.26, 1.05, 2.0, 3.9, 5.2], "bonds_at_the_saddle": "C–C 2.12 Å", "log10_prefactor": 13.1}, {"step": "NH2* → NH* + H*", "times": "4", "rev-vdW-DF2": [-0.68, 0.69, 7.2, 8.2, 9.0], "r²SCAN+rVV10": [-0.77, 0.69, 7.2, 8.2, 9.0], "optB88-vdW": [-0.62, 0.75, 6.6, 7.7, 8.5], "RPBE": [-0.55, 0.79, 6.1, 7.3, 8.2], "bonds_at_the_saddle": "N–H 1.36 Å", "log10_prefactor": 14.3}, {"step": "NH* → H* + N*", "times": "4", "rev-vdW-DF2": [-0.18, 1.07, 3.3, 5.1, 6.3], "r²SCAN+rVV10": [-0.25, 1.1, 3.0, 4.8, 6.1], "optB88-vdW": [-0.13, 1.12, 2.9, 4.7, 6.0], "RPBE": [-0.15, 1.09, 3.2, 5.0, 6.2], "bonds_at_the_saddle": "N–H 1.44 Å", "log10_prefactor": 14.5}, {"step": "CH* + N* → HCN*", "values": "as above"}, {"step": "C* + N* → CN*", "times": "2", "rev-vdW-DF2": [0.95, 2.32, -10.8, -6.6, -3.6], "r²SCAN+rVV10": [1.06, 2.52, -13.0, -8.4, -5.1], "optB88-vdW": [0.9, 2.32, -10.9, -6.6, -3.6], "RPBE": [0.79, 2.24, -10.0, -5.8, -2.9], "bonds_at_the_saddle": "C–N 1.90 Å", "log10_prefactor": 13.8}, {"step": "CN* + H* → HCN*", "times": "2", "rev-vdW-DF2": [0.1, 0.85, 4.3, 5.9, 7.0], "r²SCAN+rVV10": [0.2, 0.9, 3.7, 5.4, 6.6], "optB88-vdW": [0.11, 0.86, 4.2, 5.8, 6.9], "RPBE": [0.16, 0.84, 4.4, 6.0, 7.1], "bonds_at_the_saddle": "C–H 1.47 Å", "log10_prefactor": 13.4}, {"step": "HCN* → HCN(g)", "times": "3", "values": "as above"}, {"step": "2 H* → H2*, with no saddle by assumption", "times": "5", "values": "as above"}, {"step": "H2* → H2(g)", "times": "5", "values": "as above"}]}]}, "competing_reactions": {"fastest_steps_of_each_reactant_and_ligand": {"Ru(CH2CHCHCH2)(CO)3*": [{"step": "Ru(CH2CHCHCH2)(CO)3* → Ru(CH2CHCHCH)(CO)3* + H*", "values": "as above"}, {"step": "Ru(CH2CHCHCH2)(CO)3* → Ru(CO)3* + CH2CHCHCH2*", "rev-vdW-DF2": [-0.12, 0.32, 9.9, 10.5, 10.9], "r²SCAN+rVV10": [-0.14, 0.38, 9.2, 10.0, 10.5], "optB88-vdW": [-0.05, 0.28, 10.3, 10.8, 11.2], "RPBE": [-0.18, 0.3, 10.1, 10.6, 11.0], "bonds_at_the_saddle": "Ru–C 2.33 Å", "log10_prefactor": 13.3}, {"step": "Ru(CH2CHCHCH2)(CO)3* → Ru(CH2CHCHCH2)(CO)2* + CO*", "rev-vdW-DF2": [0.14, 0.7, 6.7, 8.0, 8.9], "r²SCAN+rVV10": [0.19, 0.76, 6.1, 7.5, 8.5], "optB88-vdW": [0.03, 0.7, 6.7, 8.0, 8.9], "RPBE": [-0.37, 0.67, 7.0, 8.2, 9.1], "bonds_at_the_saddle": "Ru–C 2.83 Å", "log10_prefactor": 14.2}, {"step": "Ru(CH2CHCHCH2)(CO)3* → Ru(CH2CHCHCH2)(CO)3(g)", "rev-vdW-DF2": [4.23, 4.23, -26.1, -18.2, -12.6], "r²SCAN+rVV10": [4.88, 4.88, -33.1, -23.9, -17.5], "optB88-vdW": [4.0, 4.0, -23.8, -16.2, -10.9], "RPBE": [1.61, 1.61, 1.8, 4.8, 7.0], "log10_prefactor": 19.0}], "(CH3)2NNH2*": [{"step": "(CH3)2NNH2* → N(CH3)2* + NH2*", "values": "as above"}, {"step": "(CH3)2NNH2* → CH3N(CH2)NH2* + H*", "rev-vdW-DF2": [-0.5, 0.55, 8.1, 8.9, 9.5], "r²SCAN+rVV10": [-0.57, 0.54, 8.2, 9.0, 9.5], "optB88-vdW": [-0.39, 0.66, 7.0, 7.9, 8.6], "RPBE": [-0.31, 0.7, 6.5, 7.6, 8.3], "bonds_at_the_saddle": "C–H 1.45 Å", "log10_prefactor": 13.7}, {"step": "(CH3)2NNH2* → (CH3)2NNH2(g)", "rev-vdW-DF2": [1.81, 1.81, -0.5, 2.6, 4.8], "r²SCAN+rVV10": [2.06, 2.06, -3.3, 0.4, 2.9], "optB88-vdW": [1.81, 1.81, -0.5, 2.6, 4.8], "RPBE": [0.49, 0.49, 13.0, 13.1, 13.1], "log10_prefactor": 18.5}], "CH2CHCHCH2*": [{"step": "CH2CHCHCH2* → CH2CHCHCH* + H*", "rev-vdW-DF2": [-0.31, 0.34, 10.3, 10.8, 11.1], "r²SCAN+rVV10": [-0.34, 0.34, 10.3, 10.7, 11.1], "optB88-vdW": [-0.27, 0.37, 9.9, 10.5, 10.9], "RPBE": [-0.28, 0.36, 10.0, 10.6, 11.0], "bonds_at_the_saddle": "C–H 1.56 Å", "log10_prefactor": 13.7}, {"step": "CH2CHCHCH2* → CH2CHCHCH2(g)", "rev-vdW-DF2": [2.5, 2.5, -8.7, -4.0, -0.8], "r²SCAN+rVV10": [2.91, 2.91, -13.0, -7.6, -3.8], "optB88-vdW": [2.27, 2.27, -6.2, -2.0, 1.0], "RPBE": [1.01, 1.01, 7.2, 9.1, 10.4], "log10_prefactor": 18.0}], "CO*": [{"step": "CO* → CO(g)", "values": "as above"}, {"step": "CO* → C* + O*", "rev-vdW-DF2": [-0.25, 2.03, -8.7, -5.1, -2.5], "r²SCAN+rVV10": [-0.44, 2.07, -9.1, -5.4, -2.8], "optB88-vdW": [-0.18, 2.13, -9.8, -5.9, -3.2], "RPBE": [0.21, 2.42, -12.9, -8.5, -5.4], "bonds_at_the_saddle": "C–O 1.77 Å", "log10_prefactor": 12.8}]}, "the_precursor_alone": {"about": "One dose and purge of the precursor on the clean face at 400 °C, in rev-vdW-DF2's simulation.", "gases_given_off_less_taken_up_per_nm2": {"CO(g)": 12, "H2(g)": 9.3, "Ru(CH2CHCHCH2)(CO)3(g)": -4.0, "CH2CHCHCH2(g)": 0.0082}, "left_on_each_nm2": {"CCHC*": 5.3}, "one_of_its_routes": "Ru(CH2CHCHCH2)(CO)3(g) → Ru(s) + 4/3 CCHC* + 3 CO(g) + 7/3 H2(g)", "steps": [{"step": "Ru(CH2CHCHCH2)(CO)3(g) → Ru(CH2CHCHCH2)(CO)3*", "values": "as above"}, {"step": "Ru(CH2CHCHCH2)(CO)3* → Ru(CH2CHCHCH)(CO)3* + H*", "values": "as above"}, {"step": "Ru(CH2CHCHCH)(CO)3* → Ru(CO)3* + CH2CHCHCH*", "values": "as above"}, {"step": "Ru(CO)3* → Ru(CO)2* + CO*", "values": "as above"}, {"step": "CH2CHCHCH* → CHCHCHCH* + H*", "values": "as above"}, {"step": "Ru(CO)2* → Ru(CO)* + CO*", "values": "as above"}, {"step": "CHCHCHCH* → CHCHCHC* + H*", "values": "as above"}, {"step": "CHCHCHC* → CHCHC* + CH*", "values": "as above"}, {"step": "CHCHC* → CCHC* + H*", "values": "as above"}, {"step": "Ru(CO)* → Ru* + CO*", "values": "as above"}, {"step": "CO* → CO(g)", "times": "3", "values": "as above"}, {"step": "CH* → C* + H*", "times": "1/3", "rev-vdW-DF2": [0.05, 0.84, 5.2, 6.6, 7.6], "r²SCAN+rVV10": [-0.04, 0.82, 5.4, 6.8, 7.8], "optB88-vdW": [0.11, 0.9, 4.6, 6.1, 7.2], "RPBE": [0.12, 0.9, 4.7, 6.2, 7.2], "bonds_at_the_saddle": "C–H 1.62 Å", "log10_prefactor": 14.1}, {"step": "2 CH* → C2H2*", "times": "1/3", "rev-vdW-DF2": [0.42, 1.22, -0.2, 2.1, 3.7], "r²SCAN+rVV10": [0.53, 1.34, -1.6, 1.0, 2.7], "optB88-vdW": [0.45, 1.23, -0.4, 2.0, 3.6], "RPBE": [0.38, 1.17, 0.3, 2.5, 4.1], "bonds_at_the_saddle": "C–C 2.09 Å", "log10_prefactor": 12.8}, {"step": "C2H2* → CHC* + H*", "times": "1/3", "rev-vdW-DF2": [-0.07, 0.68, 7.3, 8.3, 9.1], "r²SCAN+rVV10": [-0.15, 0.65, 7.6, 8.6, 9.4], "optB88-vdW": [-0.02, 0.73, 6.7, 7.9, 8.8], "RPBE": [-0.01, 0.74, 6.6, 7.8, 8.7], "bonds_at_the_saddle": "C–H 1.59 Å", "log10_prefactor": 14.3}, {"step": "CHC* + C* → CCHC*", "times": "1/3", "rev-vdW-DF2": [0.33, 1.23, 0.0, 2.3, 3.9], "r²SCAN+rVV10": [0.47, 1.34, -1.1, 1.4, 3.1], "optB88-vdW": [0.3, 1.25, -0.1, 2.2, 3.8], "RPBE": [0.27, 1.23, 0.1, 2.3, 3.9], "bonds_at_the_saddle": "C–C 1.90 Å", "log10_prefactor": 13.1}, {"step": "2 H* → H2*, with no saddle by assumption", "times": "7/3", "values": "as above"}, {"step": "H2* → H2(g)", "times": "7/3", "values": "as above"}, {"step": "Ru* → Ru(s)", "values": "as above"}]}, "by_thermodynamics": {"about": "Each reactant's most favourable overall reaction by itself or with the film, whatever its rate, among the calculated solids and this network's gases, by rev-vdW-DF2's free energy at 300 °C.", "Ru(CH2CHCHCH2)(CO)3": {"reaction": "Ru(CH2CHCHCH2)(CO)3(g) → Ru(s) + 4 C(s) + 3/2 CO2(g) + 3/2 CH4(g)", "electronic energy, and free energy at 200, 300 and 400 °C with each gas at 1 bar, in eV": {"rev-vdW-DF2": [-3.34, -4.27, -4.46, -4.63], "r²SCAN+rVV10": [-3.41, -4.34, -4.52, -4.7], "optB88-vdW": [-3.26, -4.19, -4.38, -4.55], "RPBE": [-2.63, -3.57, -3.75, -3.92]}, "agreement": "The functionals agree on the sign at 300 °C, where they differ by up to 0.77 eV, or 18% of its mean size."}, "(CH3)2NNH2": {"reaction": "(CH3)2NNH2(g) → N2(g) + 2 CH4(g)", "electronic energy, and free energy at 200, 300 and 400 °C with each gas at 1 bar, in eV": {"rev-vdW-DF2": [-1.71, -3.26, -3.54, -3.81], "r²SCAN+rVV10": [-1.76, -3.32, -3.59, -3.87], "optB88-vdW": [-1.83, -3.38, -3.66, -3.94], "RPBE": [-2.3, -3.86, -4.13, -4.41]}, "agreement": "The functionals agree on the sign at 300 °C, where they differ by up to 0.59 eV, or 16% of its mean size."}}, "decomposition_in_the_gas": {"method": "Single points in Gaussian bases in our DFT code, on PBE0-D3(BJ) structures, for the single steps that a search with the learned potential OrbMol-v2 found likeliest. Saddles have transition-state theory's rates, and bonds that break without one a ceiling, from rejoining at every collision. The rates are for 10 Pa of the vapour in 100 Pa of N2, and are forward ones alone, so less is lost where the products rejoin. Surfaces, chains and routes of several steps aren't counted, and can be far faster. Against 5 measured rates of silanes' and aluminium alkyls' eliminations at high pressure, the rates were off by a mean factor of 18.1 in ωB97M-V, 19.8 in PBE0-D3(BJ) and 86.0 in r²SCAN-D4. As free-energy barriers, in ωB97M-V, 8 differences between them of over 0.2 eV (0.68 on average) were 29% off, and 100% had the right sign. So ωB97M-V missed our pass mark (tenfold, with differences under 50% off and 85% right in sign). No transition metal's rate was checked, nor the slowing at low pressure. These rates aren't in the simulation.", "Ru(CH2CHCHCH2)(CO)3": {"fastest_at_400_°C": "Ru(CH2CHCHCH2)(CO)3 → Ru(CH2CHCHCH2)(CO)2 + CO", "log10 of a ceiling on the calculated channels' forward rate per second at 200, 300 and 400 °C": {"ωB97M-V": [0.9, 3.8, 5.4], "PBE0-D3(BJ)": [-1.2, 2.2, 4.4], "r²SCAN-D4": [-1.7, 1.8, 4.2], "ωB97M(2)": [-0.8, 2.5, 4.7], "CCSD(T)": [0.4, 3.5, 5.2]}}, "(CH3)2NNH2": {"fastest_at_400_°C": "(CH3)2NNH2 → N(CH3)2 + NH2", "log10 of a ceiling on the calculated channels' forward rate per second at 200, 300 and 400 °C": {"ωB97M-V": [-9.6, -4.9, -1.7], "PBE0-D3(BJ)": [-8.5, -4.0, -1.1], "r²SCAN-D4": [-6.3, -2.5, 0.1], "ωB97M(2)": [-10.2, -5.3, -2.0], "CCSD(T)": [-9.4, -4.7, -1.6]}}}}, "simulated_growth": {"about": "Simulated every 25 °C. Growth is the metal's atoms a nm² in the last cycle, and counts from 0.15. It's unlimited, as in chemical vapour deposition, if it's over 30 or if a dose of the precursor by itself still deposits over a quarter as much after 200 to 1,900 s of it, on the shared steps, which lack any traps or routes that this cycle's add. That deposit may then still be changing, by tenfold or more. What one reactant deposits otherwise is named at about that share, and etching is a net loss of the metal. Such rates assume an endless supply of gas. Self-limited growth needn't be saturated, since the cycle may clear the residues that stop a reactant by itself. A window is where growth is self-limited, the metal's share of the deposit is within 9 at.% of the film's, the precursor doesn't go on depositing with its residues, and no foreign solid is named. One is named only if it's favoured at the end of every dose (in unlimited growth, of the precursor's), among the elements and the incomplete set of compounds, nearly all binary, that were calculated. The face also has to hold over one atom a nm² of each of its foreign elements, even if only in whole ligands, so a solid may be favoured within a window too. Of several, the one that gains most for each of its atoms is named, though another may be more stable. All four functionals put every checked deposition from a halide, a carbonyl or RuO4 too far uphill, by about half of its enthalpy's mean size, so a lack of growth, or etching, may be false even where they agree.", "doubt": "As the precursor lands, a ligand already lets go of much of its hold on the metal, so its binding includes that, and its first barriers aren't those of the whole molecule. Whether a search finds such a form is partly chance, and can make similar precursors' binding differ by over 2 eV. The precursor's carbon has no sink in the model's main runs, so any that stays shuts the face, and limits the growth by assumption. A lack of deposition by the precursor alone, or a window's upper end, is therefore no sign that it's stable. In the other limit, if its carbon can also become graphite with no barrier, which may be too easy, the precursor alone first goes on depositing at 250 °C in rev-vdW-DF2. Only bare C atoms and chains become graphite, so any other fragments can jam the face, and delay that by over 100 K.", "rev-vdW-DF2": {"outcomes": {"50 to 350 °C": "no growth of Ru, with solid C favoured", "375 to 650 °C": "self-limited growth, with solid C favoured"}, "°C": [100, 150, 200, 250, 300, 350, 400], "Ru in a cycle": [0, 0, 0, 0, 0, 0, 0.47], "Ru from the precursor alone, with no sink for its carbon": [0, 0, 0, 0, 0, 0, 0], "Ru from the precursor alone, if its residues can form solids, and its carbon graphite, with no barrier": [0.025, 0, 0, 5.3, 5.7, 14, 120], "still_changing_in_the_last_cycle": "375 °C", "C left in broken ligands by its first dose": [8.1, 15, 16, 16, 16, 16, 16], "at_350_°C_where_the_cycles_give_no_growth": {"left_on_each_nm2": {"CCHC*": 5.3, "N*": 2.9}}}, "r²SCAN+rVV10": {"outcomes": {"50 to 425 °C": "no growth of Ru, with solid C favoured", "450 to 650 °C": "self-limited growth, with solid C favoured"}, "°C": [100, 150, 200, 250, 300, 350, 400], "Ru in a cycle": [0, 0, 0, 0, 0, 0, 0], "Ru from the precursor alone, with no sink for its carbon": [0.024, 0, 0, 0, 0, 0, 0], "Ru from the precursor alone, if its residues can form solids, and its carbon graphite, with no barrier": [0.024, 0, 0, 5.3, 5.4, 7.7, 42], "C left in broken ligands by its first dose": [7.7, 11, 16, 16, 16, 16, 16], "at_400_°C_where_the_cycles_give_no_growth": {"left_on_each_nm2": {"CCHC*": 5.3, "N*": 2.2}}}, "optB88-vdW": {"outcomes": {"50 to 275 °C": "no growth of Ru, with solid C favoured", "300 to 600 °C": "self-limited growth, with solid C favoured", "625 °C": "self-limited growth, with solid C favoured; the precursor by itself deposits more if its residues can form RuC (which is unstable to its elements at 300 °C, and so stands for an impure film)", "650 °C": "unlimited growth, with solid C favoured; the precursor by itself deposits more if its residues can form RuC (which is unstable to its elements at 300 °C, and so stands for an impure film)"}, "°C": [100, 150, 200, 250, 300, 350, 400], "Ru in a cycle": [0, 0, 0, 0, 0.16, 0.75, 1.5], "Ru from the precursor alone, with no sink for its carbon": [0, 0, 0, 0, 0, 0, 0], "Ru from the precursor alone, if its residues can form solids, and its carbon graphite, with no barrier": [0, 0.007, 0, 5.1, 5.5, 10, 80], "C left in broken ligands by its first dose": [8.6, 15, 15, 16, 16, 16, 16], "at_275_°C_where_the_cycles_give_no_growth": {"left_on_each_nm2": {"CCHC*": 5.3, "N*": 4.7}, "most_limiting_step": "CH* + N* → HCN*, in the dose and purge of (CH3)2NNH2. Its barrier on the bare face is 1.76 eV. Made ten times faster both ways, it raises the growth a few cycles later from 3.5e-08 to 0.00042, the most of 37 tried that pile up no residue. Over the last 20 of 200 more cycles the mean growth is 0.15 with that haste, and 0.0044 without."}}, "RPBE": {"outcomes": {"50 to 550 °C": "no growth of Ru, with solid C favoured", "575 to 650 °C": "self-limited growth, with solid C favoured"}, "°C": [100, 150, 200, 250, 300, 350, 400], "Ru in a cycle": [0, 0, 0, 0, 0, 0, 0], "Ru from the precursor alone, with no sink for its carbon": [0, 0, 0.007, 0, 0, 0, 0], "Ru from the precursor alone, if its residues can form solids, and its carbon graphite, with no barrier": [0, 0, 1.3, 5.3, 68, 990, 8400], "C left in broken ligands by its first dose": [12, 12, 12, 13, 16, 16, 15], "at_400_°C_where_the_cycles_give_no_growth": {"left_on_each_nm2": {"CCHC*": 5.2, "N*": 1.8, "C*": 0.068, "C2*": 0.06}, "most_limiting_step": "CH* + N* → HCN*, in the dose and purge of (CH3)2NNH2. Its barrier on the bare face is 1.70 eV. Made ten times faster both ways, it raises the growth a few cycles later from 0.00077 to 0.002, the most of 23 tried that pile up no residue. Over the last 20 of 200 more cycles the mean growth is 0.0029 with that haste, and 0.0016 without."}}, "rev-vdW-DF2, if every adsorbate crowds every other": {"50 to 475 °C": "no growth of Ru, with solid C favoured", "500 °C": "self-limited growth, with solid C favoured", "525 to 650 °C": "self-limited growth"}}, "one_simulated_cycle": {"about": "Cycle 52 of rev-vdW-DF2's simulation at 400 °C, on each nm². Only the largest amounts are given.", "doses": [{"dose": "Ru(CH2CHCHCH2)(CO)3", "gases_given_off_less_taken_up": {"CO(g)": 1.4, "H2(g)": 0.6, "Ru(CH2CHCHCH2)(CO)3(g)": -0.47, "HCN(g)": 0.42}, "left_after_its_purge": {"CCHC*": 5.3, "N*": 5.0}}, {"dose": "(CH3)2NNH2", "gases_given_off_less_taken_up": {"H2(g)": 920, "HCN(g)": 620, "(CH3)2NNH2(g)": -310, "CH3NCH2(g)": 2.0, "N2(g)": 0.072}, "left_after_its_purge": {"N*": 5.1, "CCHC*": 4.1, "C2*": 0.8, "C*": 0.3, "CN*": 0.29}}]}, "simulated_window_up_to_400_°C": {"rev-vdW-DF2": "none", "r²SCAN+rVV10": "none", "optB88-vdW": "none", "RPBE": "none", "agreement": "No functional has one.", "rev-vdW-DF2, if every adsorbate crowds every other": "none", "self-limited growth, without the window's other conditions": {"rev-vdW-DF2": "375 to 400 °C", "r²SCAN+rVV10": "none", "optB88-vdW": "300 to 400 °C", "RPBE": "none"}}}